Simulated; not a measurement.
{"formula": "InBr3", "space_group": "C2/m", "property": "the formation energy and the cohesive energy", "method": {"name": "the RPA on formation and cohesion, starting from the crystal as relaxed in r²SCAN+rVV10", "program": "VASP 6.6.1", "as_run": ["VASP calculated the energy by the RPA, with exact exchange, on r²SCAN's orbitals, for the structure that r²SCAN+rVV10 relaxed, and moved no atom."], "by_quantity": ["formation energy, cohesive energy: RPA"], "in_general": "Exact exchange plus correlation in the random-phase approximation (RPA), on r²SCAN's orbitals, for the relaxed crystal, its elements and most free atoms, without vibrations. It takes metals and magnets. In our tests it missed 41 measured formation enthalpies by 0.05 eV per atom on average, and r²SCAN by 0.07. Twelve light insulators' cohesive energies were 0.1 to 0.4 eV per atom below the measurements in Goldzak et al. (2022). VASP gives the exchange and correlation energies. In a second check, our DFT code repeats them for the crystal and most elements, but no free atom. Our own scripts combine and extrapolate runs with several cutoffs, k-meshes, boxes and frozen cores.", "caveats": ["The error is judged from the changes with the k-mesh and from tests against a second program. The cohesive energy's error also has an allowance for the free atoms, which is largest, and partly a guess, for an open d shell. Both errors leave out the RPA's own error.", "The RPA's orbitals, r²SCAN's and not PBEsol's, were chosen here partly because they matched measured energies and volumes slightly better, in tests that may have included this crystal."]}, "notes": ["VASP calculated the energy by the RPA, with exact exchange, on r²SCAN's orbitals, for the structure that r²SCAN+rVV10 relaxed, and moved no atom.", "The exact exchange has a correction for the frozen outer core of In, from separate runs with and without those shells in the valence.", "The error is judged from the changes with the k-mesh and from tests against a second program. The cohesive energy's error also has an allowance for the free atoms, which is largest, and partly a guess, for an open d shell. Both errors leave out the RPA's own error. Between two forms of one formula the elements cancel, which usually leaves an error of 0.01 to 0.025 eV per atom. The calculations went as far as 27 k-points for InBr₃, with reduced cutoffs on the finest mesh."], "values": {"formation_energy_by_the_RPA_in_eV_per_atom": -0.99, "cohesive_energy_by_the_RPA_in_eV_per_atom": 2.48}, "structure": {"cell": {"a": 6.729, "b": 11.648, "c": 6.683, "beta": 109.16}, "sites": [["In", "4g", 0, 0.1665, 0], ["Br", "4i", 0.2321, 0, 0.2477], ["Br", "8j", 0.2474, 0.173, 0.7556]], "relaxed_in": "r²SCAN+rVV10", "starting_structure": "a measured one from the Crystallography Open Database"}, "notes_on_the_results": {"notes": ["Formation energy by the RPA: −0.99 ± 0.03 eV per atom, from fcc In (space group Fm-3m) and solid Br₂ (space group Cmce), whose energies were found beforehand. Solid In and Br are as r²SCAN+rVV10 relaxed them.", "r²SCAN+rVV10 itself gives a formation energy of −1.007 eV per atom.", "Cohesive energy by the RPA: 2.48 ± 0.05 eV per atom, from free atoms, without zero-point motion. For comparison, it gives 2.47 for fcc In and 1.17 for solid Br₂, in eV per atom.", "r²SCAN+rVV10 itself gives a cohesive energy of 2.78 eV per atom. On the same structure as the RPA, exact exchange alone gives 1.5 eV per atom. All of these leave out spin–orbit coupling, which lowers a free atom of In or Br, whose shell is open. That alone would make a measured cohesive energy lower, by up to about 0.17 eV per atom."], "on_the_method": {"uncertainty_of_the_calculation": {"formation energy": "0.03 eV per atom", "cohesive energy": "0.05 eV per atom"}}}, "run_times": {"this_calculation": ["Choice of k-meshes: 2 s on 4 vCPUs (AMD EPYC).", "VASP, r²SCAN ground state, 4 runs (8 atoms): from 13 s (2×2×2 k-mesh) to 1.8 min (6×6×6 k-mesh) on 16 vCPUs (AMD EPYC), summing to 3.2 min.", "VASP, RPA@r²SCAN total energy with its ground state (8 atoms, 2×2×2 k-mesh, 400 eV cutoff, all bands, 267 eV response cutoff): 37 min on 32 vCPUs (AMD EPYC).", "VASP, EXX@r²SCAN energy with its ground state, 2 runs (8 atoms, 2×2×2 k-mesh): 42 to 50 s each on 16 vCPUs (AMD EPYC).", "VASP, RPA@r²SCAN total energy at reduced cutoffs with its ground state (8 atoms, 2×2×2 k-mesh, 320 eV cutoff, bands to 220 eV, 150 eV response cutoff): 8.8 min on 16 vCPUs (AMD EPYC).", "VASP, RPA@r²SCAN total energy at reduced cutoffs with its ground state, 2 runs (8 atoms, 320 eV cutoff, bands to 220 eV, 150 eV response cutoff): 9.5 min (12 k-points) and 28 min (3×3×3 k-mesh) on 32 vCPUs (AMD EPYC).", "Together these used 44 vCPU-hours."]}}